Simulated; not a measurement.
{"formula": "NaPbO(AsO4)", "space_group": "C2/c", "property": "Bader charges", "method": {"name": "r²SCAN, with Bader's analysis of the density", "program": "our DFT code", "known_error": "In our tests on over 100 crystals, our DFT code's and VASP's mean charges of an element differed by 0.01 e in the median, and by about 0.3 e at most, in perchlorates, where our DFT code's match a calculation with all the electrons."}, "notes": ["Sites are numbered by element in the order of the structure's list, and are given only where an element's atoms differ by 0.05 e or more.", "A Bader charge is not an oxidation state: in a salt it's usually smaller, and in an alloy it also counts how the atoms share the space.", "Our own script averages the atoms' charges, and gives any maximum of the density on a bond between two like atoms of a non-metal or metalloid to those atoms.", "The values leave out spin–orbit coupling.", "The remaining notes are on the crystal's structure and ground state.", "The gap in r²SCAN is typically 20 to 30% too narrow, by our tests."], "values": {"mean_charges_e": {"Na": 0.9, "Pb": 2.24, "As": 2.82, "O": -1.19}, "charges_of_unlike_sites_e": {"O1": -1.06, "O2": -1.22, "O3": -1.23}, "mean_basin_volumes_Å3": {"Na": 8.9, "Pb": 13.8, "As": 7.8, "O": 15.8}}, "structure": {"cell": {"a": 7.024, "b": 9.234, "c": 7.379, "beta": 113.8}, "sites": [["Na", "4e", 0, 0.338, 0.25], ["Pb", "4a", 0, 0, 0], ["As", "4e", 0, 0.6793, 0.25], ["O", "4e", 0, 0.0942, 0.25], ["O", "8f", 0.1184, 0.2162, 0.6368], ["O", "8f", 0.1698, 0.4326, 0.9214]], "relaxed_in": "r²SCAN", "starting_structure": "a calculated one from the Alexandria database"}, "ground_state": {"method": "r²SCAN", "program": "our DFT code", "energy_above_hull_meV_per_atom": 10, "magnetic_order": "none"}, "run_times": {"this_property": ["Our DFT code, r²SCAN single point with Bader charges (16 atoms, 175 k-points): 11 s on 16 vCPUs (Intel Xeon)."]}}